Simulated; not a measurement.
{"series": "Ions by the loss of Me from MMe(NH2), in the gas", "what_changes": "the central atom, M", "about": "These values are gathered from the members' own records, and the series may have further members that aren't given here. A pair of members is compared in the methods that have both. The methods disagree on it if two put it in opposite orders, each by more than any stated margin, and it's otherwise too close to tell if one is within that margin. Signs are counted likewise. A percentage is null where the mean size is within the margin. Agreement between methods doesn't show that they're right.", "quantities": [{"quantity": "the threshold at 0 K of dissociative attachment, with the electron on what is lost, in eV", "methods_and_checks": ["A threshold is the least energy that an electron has to bring for the parts at rest, with no barrier or resonance calculated, and a negative one means that the step gives out energy. Single points in PySCF, in a triple-zeta basis with diffuse functions (quadruple zeta for CCSD(T)), on ωB97X-D3(BJ) structures, with a shared spin–orbit shift and, unless the value is vertical, zero-point energy. A member may never have been made. Each ion has the lowest form that any start reached. Other isomers weren't searched for, and may lie lower. Thresholds of attachment aren't checked against measurements."], "members": [{"member": "e⁻ + MgMe(NH2) → Mg(NH2) + CH3⁻", "ωB97M-V": 2.81, "PBE0-D3(BJ)": 2.67, "r²SCAN-D4": 2.59, "B2GP-PLYP-D3(BJ)": 2.71, "CCSD(T)": 2.7}, {"member": "e⁻ + BMe(NH2) → B(NH2) + CH3⁻", "ωB97M-V": 2.79, "PBE0-D3(BJ)": 3.27, "r²SCAN-D4": 3.27, "B2GP-PLYP-D3(BJ)": 3.02, "CCSD(T)": 2.76}, {"member": "e⁻ + AlMe(NH2) → Al(NH2) + CH3⁻", "ωB97M-V": 1.47, "PBE0-D3(BJ)": 1.83, "r²SCAN-D4": 1.91, "B2GP-PLYP-D3(BJ)": 1.69, "CCSD(T)": 1.56}, {"member": "e⁻ + GaMe(NH2) → Ga(NH2) + CH3⁻", "ωB97M-V": 1.01, "PBE0-D3(BJ)": 1.22, "r²SCAN-D4": 1.24, "B2GP-PLYP-D3(BJ)": 1.13, "CCSD(T)": 1.02}, {"member": "e⁻ + InMe(NH2) → In(NH2) + CH3⁻", "ωB97M-V": 0.76, "PBE0-D3(BJ)": 0.89, "r²SCAN-D4": 0.89, "B2GP-PLYP-D3(BJ)": 0.74, "CCSD(T)": 0.68}, {"member": "e⁻ + SiMe(NH2) → Si(NH2) + CH3⁻", "ωB97M-V": 3.12, "PBE0-D3(BJ)": 3.09, "r²SCAN-D4": 2.98, "B2GP-PLYP-D3(BJ)": 3.07, "CCSD(T)": 3.04}, {"member": "e⁻ + GeMe(NH2) → Ge(NH2) + CH3⁻", "ωB97M-V": 2.69, "PBE0-D3(BJ)": 2.75, "r²SCAN-D4": 2.67, "B2GP-PLYP-D3(BJ)": 2.75, "CCSD(T)": 2.69}, {"member": "e⁻ + SnMe(NH2) → Sn(NH2) + CH3⁻", "ωB97M-V": 2.42, "PBE0-D3(BJ)": 2.48, "r²SCAN-D4": 2.39, "B2GP-PLYP-D3(BJ)": 2.47, "CCSD(T)": 2.41}], "agreement": {"margin": 0.05, "all methods": {"on_each_member's_sign": {"agree": 8, "disagree": 0}, "on_each_pair's_order": {"agree": 25, "disagree": 2, "too_close_to_tell": 1}}, "PBE0-D3(BJ) against ωB97M-V": {"on_each_member's_sign": {"agree": 8, "disagree": 0}, "on_each_pair's_order": {"agree": 25, "disagree": 2, "too_close_to_tell": 1}, "mean_difference": 0.141, "mean_absolute_difference_as_percent_of_the_mean_size": 8.6, "mean_absolute_difference_in_changes_between_members_as_percent_of_their_mean_size": 22.9}, "r²SCAN-D4 against ωB97M-V": {"on_each_member's_sign": {"agree": 8, "disagree": 0}, "on_each_pair's_order": {"agree": 25, "disagree": 2, "too_close_to_tell": 1}, "mean_difference": 0.109, "mean_absolute_difference_as_percent_of_the_mean_size": 9.9, "mean_absolute_difference_in_changes_between_members_as_percent_of_their_mean_size": 29.3}, "B2GP-PLYP-D3(BJ) against ωB97M-V": {"on_each_member's_sign": {"agree": 8, "disagree": 0}, "on_each_pair's_order": {"agree": 25, "disagree": 0, "too_close_to_tell": 3}, "mean_difference": 0.0637, "mean_absolute_difference_as_percent_of_the_mean_size": 5.0, "mean_absolute_difference_in_changes_between_members_as_percent_of_their_mean_size": 13.7}, "CCSD(T) against ωB97M-V": {"on_each_member's_sign": {"agree": 8, "disagree": 0}, "on_each_pair's_order": {"agree": 26, "disagree": 0, "too_close_to_tell": 2}, "mean_difference": -0.0262, "mean_absolute_difference_as_percent_of_the_mean_size": 2.4, "mean_absolute_difference_in_changes_between_members_as_percent_of_their_mean_size": 7.1}}}, {"quantity": "the threshold at 0 K of dissociative ionisation, in eV", "methods_and_checks": ["A threshold is the least energy that an electron has to bring for the parts at rest, with no barrier or resonance calculated, and a negative one means that the step gives out energy. Single points in PySCF, in a triple-zeta basis with diffuse functions (quadruple zeta for CCSD(T)), on ωB97X-D3(BJ) structures, with a shared spin–orbit shift and, unless the value is vertical, zero-point energy. A member may never have been made. Each ion has the lowest form that any start reached. Other isomers weren't searched for, and may lie lower. The check that follows covers only the members that are marked as within it. On 16 measured thresholds of dissociative ionisation (of halomethanes, three hydrides and three carbonyls), ωB97M-V is off by a mean of 0.25 eV (2.1%), which passes the limit of 3% that was set beforehand, as do its trends."], "members": [{"member": "e⁻ + MgMe(NH2) → Mg(NH2)⁺ + CH3 + 2 e⁻", "ωB97M-V": 9.85, "PBE0-D3(BJ)": 9.8, "r²SCAN-D4": 9.65, "B2GP-PLYP-D3(BJ)": 9.78, "CCSD(T)": 9.83}, {"member": "e⁻ + BMe(NH2) → B(NH2)⁺ + CH3 + 2 e⁻", "ωB97M-V": 11.88, "PBE0-D3(BJ)": 11.97, "r²SCAN-D4": 11.77, "B2GP-PLYP-D3(BJ)": 11.81, "CCSD(T)": 11.89}, {"member": "e⁻ + AlMe(NH2) → Al(NH2)⁺ + CH3 + 2 e⁻", "ωB97M-V": 10.01, "PBE0-D3(BJ)": 10.1, "r²SCAN-D4": 9.98, "B2GP-PLYP-D3(BJ)": 9.98, "CCSD(T)": 10.1}, {"member": "e⁻ + GaMe(NH2) → Ga(NH2)⁺ + CH3 + 2 e⁻", "ωB97M-V": 9.56, "PBE0-D3(BJ)": 9.6, "r²SCAN-D4": 9.63, "B2GP-PLYP-D3(BJ)": 9.59, "CCSD(T)": 9.67}, {"member": "e⁻ + InMe(NH2) → In(NH2)⁺ + CH3 + 2 e⁻", "ωB97M-V": 8.72, "PBE0-D3(BJ)": 8.63, "r²SCAN-D4": 8.61, "B2GP-PLYP-D3(BJ)": 8.55, "CCSD(T)": 8.66}, {"member": "e⁻ + SiMe(NH2) → Si(NH2)⁺ + CH3 + 2 e⁻", "ωB97M-V": 9.81, "PBE0-D3(BJ)": 9.98, "r²SCAN-D4": 9.88, "B2GP-PLYP-D3(BJ)": 9.81, "CCSD(T)": 9.92}, {"member": "e⁻ + GeMe(NH2) → Ge(NH2)⁺ + CH3 + 2 e⁻", "ωB97M-V": 9.5, "PBE0-D3(BJ)": 9.57, "r²SCAN-D4": 9.52, "B2GP-PLYP-D3(BJ)": 9.5, "CCSD(T)": 9.59}, {"member": "e⁻ + SnMe(NH2) → Sn(NH2)⁺ + CH3 + 2 e⁻", "ωB97M-V": 9.05, "PBE0-D3(BJ)": 9.04, "r²SCAN-D4": 8.97, "B2GP-PLYP-D3(BJ)": 8.98, "CCSD(T)": 9.07}], "agreement": {"margin": 0.05, "all methods": {"on_each_member's_sign": {"agree": 8, "disagree": 0}, "on_each_pair's_order": {"agree": 25, "disagree": 0, "too_close_to_tell": 3}}, "PBE0-D3(BJ) against ωB97M-V": {"on_each_member's_sign": {"agree": 8, "disagree": 0}, "on_each_pair's_order": {"agree": 26, "disagree": 0, "too_close_to_tell": 2}, "mean_difference": 0.0387, "mean_absolute_difference_as_percent_of_the_mean_size": 0.8, "mean_absolute_difference_in_changes_between_members_as_percent_of_their_mean_size": 10.1}, "r²SCAN-D4 against ωB97M-V": {"on_each_member's_sign": {"agree": 8, "disagree": 0}, "on_each_pair's_order": {"agree": 26, "disagree": 0, "too_close_to_tell": 2}, "mean_difference": -0.0463, "mean_absolute_difference_as_percent_of_the_mean_size": 0.9, "mean_absolute_difference_in_changes_between_members_as_percent_of_their_mean_size": 11.4}, "B2GP-PLYP-D3(BJ) against ωB97M-V": {"on_each_member's_sign": {"agree": 8, "disagree": 0}, "on_each_pair's_order": {"agree": 27, "disagree": 0, "too_close_to_tell": 1}, "mean_difference": -0.0475, "mean_absolute_difference_as_percent_of_the_mean_size": 0.6, "mean_absolute_difference_in_changes_between_members_as_percent_of_their_mean_size": 7.1}, "CCSD(T) against ωB97M-V": {"on_each_member's_sign": {"agree": 8, "disagree": 0}, "on_each_pair's_order": {"agree": 27, "disagree": 0, "too_close_to_tell": 1}, "mean_difference": 0.0437, "mean_absolute_difference_as_percent_of_the_mean_size": 0.7, "mean_absolute_difference_in_changes_between_members_as_percent_of_their_mean_size": 7.6}}}, {"quantity": "the threshold at 0 K of dissociative attachment, with the electron on what remains, in eV", "methods_and_checks": ["A threshold is the least energy that an electron has to bring for the parts at rest, with no barrier or resonance calculated, and a negative one means that the step gives out energy. Single points in PySCF, in a triple-zeta basis with diffuse functions (quadruple zeta for CCSD(T)), on ωB97X-D3(BJ) structures, with a shared spin–orbit shift and, unless the value is vertical, zero-point energy. A member may never have been made. Each ion has the lowest form that any start reached. Other isomers weren't searched for, and may lie lower. Thresholds of attachment aren't checked against measurements."], "members": [{"member": "e⁻ + MgMe(NH2) → Mg(NH2)⁻ + CH3", "ωB97M-V": 1.78, "PBE0-D3(BJ)": 1.6, "r²SCAN-D4": 1.55, "B2GP-PLYP-D3(BJ)": 1.7, "CCSD(T)": 1.66}, {"member": "e⁻ + SiMe(NH2) → Si(NH2)⁻ + CH3", "note": "The singlet of Si(NH2)⁻ lies too close to its triplet to be sure of its spin.", "ωB97M-V": 3.25, "PBE0-D3(BJ)": 2.91, "r²SCAN-D4": 2.69, "B2GP-PLYP-D3(BJ)": 3.07, "CCSD(T)": 3.06}, {"member": "e⁻ + GeMe(NH2) → Ge(NH2)⁻ + CH3", "ωB97M-V": 2.59, "PBE0-D3(BJ)": 2.4, "r²SCAN-D4": 2.19, "B2GP-PLYP-D3(BJ)": 2.54, "CCSD(T)": 2.51}, {"member": "e⁻ + SnMe(NH2) → Sn(NH2)⁻ + CH3", "ωB97M-V": 1.95, "PBE0-D3(BJ)": 1.78, "r²SCAN-D4": 1.58, "B2GP-PLYP-D3(BJ)": 1.91, "CCSD(T)": 1.87}], "agreement": {"margin": 0.05, "all methods": {"on_each_member's_sign": {"agree": 4, "disagree": 0}, "on_each_pair's_order": {"agree": 5, "disagree": 0, "too_close_to_tell": 1}}, "PBE0-D3(BJ) against ωB97M-V": {"on_each_member's_sign": {"agree": 4, "disagree": 0}, "on_each_pair's_order": {"agree": 6, "disagree": 0}, "mean_difference": -0.22, "mean_absolute_difference_as_percent_of_the_mean_size": 9.2, "mean_absolute_difference_in_changes_between_members_as_percent_of_their_mean_size": 10.3}, "r²SCAN-D4 against ωB97M-V": {"on_each_member's_sign": {"agree": 4, "disagree": 0}, "on_each_pair's_order": {"agree": 5, "disagree": 0, "too_close_to_tell": 1}, "mean_difference": -0.39, "mean_absolute_difference_as_percent_of_the_mean_size": 16.3, "mean_absolute_difference_in_changes_between_members_as_percent_of_their_mean_size": 20.2}, "B2GP-PLYP-D3(BJ) against ωB97M-V": {"on_each_member's_sign": {"agree": 4, "disagree": 0}, "on_each_pair's_order": {"agree": 6, "disagree": 0}, "mean_difference": -0.0875, "mean_absolute_difference_as_percent_of_the_mean_size": 3.7, "mean_absolute_difference_in_changes_between_members_as_percent_of_their_mean_size": 8.9}, "CCSD(T) against ωB97M-V": {"on_each_member's_sign": {"agree": 4, "disagree": 0}, "on_each_pair's_order": {"agree": 6, "disagree": 0}, "mean_difference": -0.117, "mean_absolute_difference_as_percent_of_the_mean_size": 4.9, "mean_absolute_difference_in_changes_between_members_as_percent_of_their_mean_size": 7.3}}}]}